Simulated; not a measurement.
{"reaction": "Cu(acac)2 + H2O → Cu(OH)(acac) + Hacac", "what": "Exchange of acac in bis(acetylacetonato)copper with H2O, in the gas", "ligands": {"acac": "acetylacetonato", "OH": "hydroxo"}, "about": "Each species is calculated as one uncharged molecule in vacuum, in its lowest form found, whatever its form in a real solid, liquid or vapour. Molecules are chosen to fill series, and some have never been made.", "series": ["Exchange of acac in M(acac)2 with H2O, in the gas", "Exchange of X in CuX2 with H2O, in the gas", "Exchange of acac in Cu(acac)2 with a co-reactant, in the gas"], "method": {"program": "The DFT code, in Gaussian basis sets, with all electrons and scalar relativity (X2C).", "structures": "Shapes, conformers and spins were searched with the learned potential OrbMol-v2. The lowest few of each spin were then relaxed in PBE0-D3(BJ), which also gave the harmonic vibrations. That used x2c-TZVPPall on C and H, and the energies' basis on other atoms.", "energies": "Single points on those structures, each with a search for lower electronic states, in x2c-TZVPPall (quadruple zeta from K on) with added diffuse functions, and with no counterpoise correction. Open shells are unrestricted, and so is a singlet where that lowers it. Each species has the spin that is lowest in ωB97M-V, which is the main method. ωB97M(2) is a double hybrid. Its second-order term can fail badly for a partly filled d shell, above all in the first row.", "thermal_terms": "An ideal gas at 1 bar, of rigid rotors with PBE0-D3(BJ)'s unscaled harmonic vibrations. The entropy of modes under about 100 cm⁻¹ is damped by Grimme's formula. Only one conformer counts, so entropies and free energies of floppy molecules are rough. All the methods share these terms, and the spin–orbit shift.", "charges_and_bond_orders": "Intrinsic charges and spin populations come from the DFT code's own form of intrinsic atomic orbitals, and bond orders are Wiberg–Mayer indices in similar orbitals.", "spin_orbit_coupling": "Only degenerate radicals' first-order lowering is counted, from their PBE0 orbitals, or for a free atom from the DFT code's built-in PBE atom."}, "check_against_measurements": "This reaction counts as unchecked, as the check had too few cases like it. On 30 measured exchange enthalpies (nearly all the mean, per ligand, of replacing all of a centre's halides, methyls or hydrides with HF or water), ωB97M-V is off by a mean of 5 kJ/mol (11%), and passes the marks that were set beforehand.", "check_of_the_search": "Of 139 random reactions that were searched again, with 2.5 times the effort and other random starts, 0 of 263 species and 2 of 32 saddles came out over 4 kJ/mol lower. The largest fall in a barrier was 41 kJ/mol (13%). The reaction enthalpies moved by a mean of 0.1 kJ/mol (0.04%). That leaves out 1 whose repeat hadn't ended.", "products_less_reactants": {"enthalpy_at_298_K_kJ_per_mol": {"ωB97M-V": 103.5, "PBE0-D3(BJ)": 98.0, "r²SCAN-D4": 99.6, "ωB97M(2)": 105.8}, "agreement": "The 4 values agree on its sign. They span 8 kJ/mol, or 7% of ωB97M-V's.", "its_parts_kJ_per_mol": {"ωB97M-V electronic energy": 104.2, "spin–orbit shift": 0.0, "PBE0-D3(BJ) zero-point energy": 3.8, "heating to 298 K": -4.5}, "PBE0-D3(BJ)_entropy_at_298_K_J_per_mol_K": 59, "ωB97M-V_Gibbs_energy_at_1_bar_kJ_per_mol": {"298 K": 86, "500 K": 73, "700 K": 60}, "D3(BJ)_dispersion's_part_of_PBE0's_value_kJ_per_mol": 7.5}, "barrier": {"path": "One step, in the reactant's spin, in which one molecule of the co-reactant binds to the centre, and passes a hydrogen to the leaving ligand's donor atom. No other mechanism was searched, and one may be faster. Any complex of the two reactants isn't calculated here. Where a Lewis acid meets a base such as NH3 or H2O, the barrier from their complex can be higher by 100 kJ/mol or more.", "no_result": "In 32 tries the learned potential OrbMol-v2 found no saddle point that joins these reactants and products. That doesn't show that there is none."}, "species": [{"species": "Cu(acac)2", "name": "bis(acetylacetonato)copper", "formula": "C10H14CuO4", "spin": "doublet", "⟨S²⟩_in_ωB97M-V": 0.753, "starts_relaxed": {"by the learned potential": 32, "by DFT, until clearly higher": 1}, "in_PBE0-D3(BJ)": {"bonds_to_the_centre": [{"ligand": "acac", "count": 2, "binds": "by 2 of its 2 possible donor atoms", "distances_Å": {"Cu–O": [1.911, 1.911]}, "sum_of_those_bonds'_orders": 0.58, "ligand's_intrinsic_charge_e": -0.64}], "angles_degrees": {"O–Cu–O": [87, 93, 180]}, "centre's_charge_e": {"intrinsic": 1.28, "Bader": 1.25}, "centre's_intrinsic_spin_population": 0.68, "dipole_moment_D": 0.0, "highest_filled_level_eV": -6.42, "orbital_gap_eV": 4.83, "zero_point_energy_kJ_per_mol": 594.1, "entropy_at_298_K_J_per_mol_K": 558, "strongest_harmonic_infrared_bands_[cm⁻¹,km/mol]": [[1455, 262], [1473, 142], [1518, 308], [1578, 859], [1648, 1195]], "atoms_Å": "Cu 0.000 0.000 0.000; C 3.233 0.780 2.558; C 2.479 0.221 1.388; O 1.254 0.532 1.340; C 3.148 -0.576 0.457; C 2.528 -1.138 -0.661; C 3.332 -1.982 -1.604; O 1.309 -1.000 -0.968; H 4.280 0.485 2.558; H 3.161 1.869 2.541; H 2.758 0.442 3.481; H 4.199 -0.769 0.610; H 4.372 -2.072 -1.300; H 3.280 -1.546 -2.604; H 2.882 -2.975 -1.665; C -3.337 1.973 1.606; C -2.531 1.133 0.661; O -1.312 0.995 0.969; C -3.148 0.574 -0.460; C -2.477 -0.220 -1.392; C -3.228 -0.776 -2.565; O -1.252 -0.528 -1.343; H -3.288 1.533 2.603; H -2.887 2.965 1.672; H -4.377 2.064 1.298; H -4.200 0.765 -0.614; H -4.276 -0.484 -2.565; H -3.152 -1.865 -2.552; H -2.753 -0.434 -3.486"}}, {"species": "H2O", "name": "water", "formula": "H2O", "smiles": "O", "spin": "singlet"}, {"species": "Cu(OH)(acac)", "name": "(acetylacetonato)(hydroxo)copper", "formula": "C5H8CuO3", "spin": "doublet", "⟨S²⟩_in_ωB97M-V": 0.754, "starts_relaxed": {"by the learned potential": 32, "by DFT, until clearly higher": 1}, "in_PBE0-D3(BJ)": {"bonds_to_the_centre": [{"ligand": "OH", "count": 1, "distances_Å": {"Cu–O": 1.768}, "bond_order": 0.62, "relaxed_force_constant_N_per_m": 337, "ligand's_intrinsic_charge_e": -0.63}, {"ligand": "acac", "count": 1, "binds": "by 2 of its 2 possible donor atoms", "distances_Å": {"Cu–O": [1.875, 1.875]}, "sum_of_those_bonds'_orders": 0.62, "ligand's_intrinsic_charge_e": -0.61}], "angles_degrees": {"O–Cu–O": [96, 132]}, "centre's_charge_e": {"intrinsic": 1.24, "Bader": 1.18}, "centre's_intrinsic_spin_population": 0.66, "dipole_moment_D": 4.57, "highest_filled_level_eV": -7.12, "orbital_gap_eV": 4.46, "zero_point_energy_kJ_per_mol": 331.8, "entropy_at_298_K_J_per_mol_K": 438, "strongest_harmonic_infrared_bands_[cm⁻¹,km/mol]": [[664, 144], [1444, 250], [1499, 113], [1577, 452], [1648, 452]], "atoms_Å": "Cu 0.000 0.000 0.000; O 1.151 -0.249 1.319; H 1.089 -1.072 1.803; C -0.472 -0.421 -4.103; C -0.785 -0.040 -2.690; O 0.102 -0.354 -1.839; C -1.984 0.612 -2.398; C -2.364 1.008 -1.115; C -3.673 1.706 -0.911; O -1.681 0.829 -0.062; H -0.317 -1.500 -4.156; H 0.466 0.052 -4.400; H -1.260 -0.132 -4.795; H -2.657 0.824 -3.215; H -4.226 1.830 -1.840; H -3.489 2.683 -0.462; H -4.275 1.135 -0.202"}}, {"species": "Hacac", "name": "acetylacetone (enol)", "formula": "C5H8O2", "smiles": "CC(=O)/C=C(/C)O", "spin": "singlet"}], "run_times": ["search over shapes, conformers and spins, with the learned potential OrbMol-v2, 4 runs (3 to 29 atoms): 13 to 221 s each on 4 vCPUs (AMD EPYC).", "PBE0-D3(BJ) relaxations and vibrations, in the DFT code (29 atoms): 451 s on 16 vCPUs (AMD EPYC).", "single points in four functionals, with PBE0's charges and bond orders, in the DFT code (29 atoms): 208 s on 16 vCPUs (AMD EPYC).", "PBE0-D3(BJ) relaxations and vibrations, in the DFT code, 2 runs (3 to 15 atoms): 7 to 47 s each on 4 vCPUs (AMD EPYC).", "single points in four functionals, with PBE0's charges and bond orders, in the DFT code, 2 runs (3 to 15 atoms): 13 to 66 s each on 4 vCPUs (AMD EPYC).", "PBE0-D3(BJ) relaxations and vibrations, in the DFT code (17 atoms): 282 s on 8 vCPUs (AMD EPYC).", "single points in four functionals, with PBE0's charges and bond orders, in the DFT code (17 atoms): 189 s on 8 vCPUs (AMD EPYC).", "search for the saddle point, with the learned potential OrbMol-v2 (32 atoms): 1,296 s on 4 vCPUs (AMD EPYC)."]}